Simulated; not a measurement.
{"formula": "PbCrO4", "space_group": "P2_1/c", "property": "relaxed structure and ground state", "method": {"name": "PBE+D3", "program": "dft", "in_general": "The crystal is relaxed with density functional theory in a plane-wave PAW code, using PBE+D3, with spin. That is PBE, a GGA functional, with the D3(BJ) correction for dispersion forces. DFT starts from a learned potential's guess (PET-MAD or PET-OMat) where that lies near the starting structure, and from the starting structure too where the guess goes far. A few collinear magnetic orders are tried wherever a moment survives, and the relaxation keeps the starting symmetry unless such an order lowers it. All this is at 0 K, for perfectly ordered crystals, without zero-point energy, spin–orbit coupling or a Hubbard U.", "caveats": ["Spin–orbit coupling, which is left out, may narrow this gap. In our tests on 186 insulators with lead, pooled over methods from PBE and r²SCAN to hybrids and G₀W₀, it took 0.3 eV off the gap in the median, and up to 1.4."]}, "caution": "Some of these results are doubtful; see the notes after them.", "values": {"volume_Å3_per_atom": 14.86, "density_g_per_cm3": 6.02, "formation_energy_eV_per_atom": -1.723, "band_gap_eV": 1.83, "least_direct_gap_eV": 1.91, "magnetic_order": "none"}, "structure": {"cell": {"a": 6.834, "b": 7.478, "c": 8.764, "beta": 127.21}, "sites": [["Pb", "4e", 0.1797, 0.1422, 0.2789], ["Cr", "4e", 0.3207, 0.6644, 0.2017], ["O", "4e", 0.1432, 0.6554, 0.625], ["O", "4e", 0.1939, 0.5091, 0.2507], ["O", "4e", 0.3464, 0.598, 0.0333], ["O", "4e", 0.397, 0.2112, 0.1111]], "relaxed_in": "PBE+D3", "starting_structure": "a measured one from the Crystallography Open Database", "before_relaxation": {"space_group": "P2_1/c", "cell": {"a": 6.799, "b": 7.438, "c": 8.727, "beta": 127.11}, "sites": [["Pb", "4e", 0.1756, 0.1455, 0.2787], ["Cr", "4e", 0.3192, 0.6636, 0.2011], ["O", "4e", 0.1355, 0.6575, 0.6245], ["O", "4e", 0.1964, 0.5042, 0.2538], ["O", "4e", 0.3437, 0.5999, 0.0295], ["O", "4e", 0.396, 0.2141, 0.1141]]}}, "measured": ["Measured at an unlisted temperature: a = 6.799 Å, b = 7.438 Å, c = 8.727 Å and β = 127.11° (Effenberger and Pertlik, Zeitschrift für Kristallographie, 1986; COD 9015975). The relaxed volume is 1.4% larger. In the measured cell, the relaxed fractional coordinates put every atom within 0.06 Å of its measured place."], "notes_on_the_results": {"notes": ["Relaxed PbCrO₄: space group P2_1/c, 24 atoms in the primitive cell, 14.86 Å³ per atom, 6.02 g/cm³", "Neighbours: Pb has 8 O at 2.53 to 2.82 Å [1 more O at 3.18 Å]. Cr has 4 O (2 at 1.65 and 2 at 1.66 Å) [CrO₄ tetrahedron, angles 105 to 112°]. O1 has 1 Cr at 1.66 Å and 2 Pb at 2.54 and 2.82 Å. O2 has 1 Cr at 1.65 Å and 2 Pb at 2.60 and 2.76 Å. O3 has 1 Cr at 1.66 Å and 2 Pb at 2.53 and 2.62 Å. O4 has 1 Cr at 1.65 Å and 2 Pb at 2.58 and 2.70 Å. The shortest Pb–Cr distance is 3.32 Å.", "Formation energy: −1.723 eV per atom, from fcc Pb (space group Fm-3m), antiferromagnetic bcc Cr (space group Im-3m) and O₂ molecules.", "D3's coefficients for Cr aren't steady in this crystal. As its lengths go from 85% to 102%, their change moves D3's energy by 52 meV per atom, by the program s-dftd3. In our tests of HSE06+D3, crystals in which it moved by over 8 meV per atom typically came out 2% larger in volume than in r²SCAN+rVV10, and others 3% smaller. So this cell and its energy may be false.", "Magnetism: no moments survive from a start with parallel spins.", "Band gap (PBE+D3): 1.83 eV, indirect, from a point near k = (0.46, 0, −0.29) to the zone-boundary point k = (0.5, 0, 0). At their nearest, the two edges' k-points lie 0.29 Å⁻¹ apart. The least direct gap is 1.91 eV, at a point near k = (0.49, 0.02, −0.18). Spin–orbit coupling, which is left out, may narrow this gap. In our tests on 186 insulators with lead, pooled over methods from PBE and r²SCAN to hybrids and G₀W₀, it took 0.3 eV off the gap in the median, and up to 1.4. Here k is in the reciprocal axes of the conventional cell."], "on_the_method": {"caveats": ["D3's coefficients for Cr aren't steady in this crystal. As its lengths go from 85% to 102%, their change moves D3's energy by 52 meV per atom, by the program s-dftd3. In our tests of HSE06+D3, crystals in which it moved by over 8 meV per atom typically came out 2% larger in volume than in r²SCAN+rVV10, and others 3% smaller. So this cell and its energy may be false.", "D3's coefficients change steeply with this crystal's size, which may have given it a false cell, energy, modulus or magnetic order."]}}, "run_times": {"this_calculation": ["The learned potential PET-OMat, first guess at the structure, which DFT may not use (24 atoms): 9 s on 4 vCPUs (AMD EPYC).", "PBE+D3 single point (24 atoms, 36 k-points, spin-polarised): 80 s on 4 vCPUs (Intel Xeon).", "PBE+D3 relaxation, 2 runs (24 atoms): 15 s (120 k-points, 2 steps) and 23 s (36 k-points, 10 steps) on 16 vCPUs (AMD EPYC).", "PBE+D3 single point with band energies, 2 runs (24 atoms, 36 k-points): 8 s (bands at 59 k-points) and 10 s (bands at 90 k-points) on 16 vCPUs (AMD EPYC).", "PBE+D3 single point with band energies (24 atoms, 36 k-points, bands at 15 k-points): 13 s on 4 vCPUs (AMD EPYC).", "s-dftd3, D3 dispersion energies at several volumes (24 atoms): 1 s on 4 vCPUs (Intel Xeon).", "Together these used 22 vCPU-minutes."]}}